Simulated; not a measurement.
{"formula": "ScRuGa2", "space_group": "Fm-3m", "property": "optical response and colour of a metal", "method": {"name": "r²SCAN", "program": "dft", "known_error": "In our tests on 21 metals, its reflectance near 633 nm missed the measured one by 4 percentage points in the median, but by 19 to 28 in copper, TiN and AuAl₂, and in an earlier test by 38 in VN."}, "notes": ["The spectrum is that of independent particles, without local fields or spin–orbit coupling. The free electrons' damping isn't calculated, but taken as 0.1 eV. The transitions between bands are smeared by 0.1 eV, and their lifetimes, which would smooth peaks and dips, are left out.", "A reflectance is a flat surface's at normal incidence, and the colour is that of its mirror reflection in daylight. They and ε are means over polarisations. The film is free-standing and has that mean ε, and the sunlight is AM1.5G. The sphere is far smaller than the wavelength, and a value for a range is a mean over photon energy.", "The lowest plasmon is taken as the first energy at which ε₁ rises through zero with an ε₂ under 2, or under 5 if that zero is sharp. The strongest peak of energy loss can lie far higher. Over 8 eV ε₁ often grazes zero, so the plasmon can be many eV wide, and another zero could have counted. Its energy hasn't been tested against measurement."], "structure": {"cell": {"a": 6.252}, "sites": [["Sc", "4a", 0, 0, 0], ["Ru", "4b", 0.5, 0.5, 0.5], ["Ga", "8c", 0.25, 0.25, 0.25]], "relaxed_in": "r²SCAN", "starting_structure": "a calculated one from the Alexandria database"}, "values": {"unscreened_plasma_energy_of_free_electrons_eV": 5.12, "lowest_plasmon_eV": 18.14, "interband_onset_eV": null, "reflectance_percent": {"450 nm": 47, "550 nm": 49, "633 nm": 46, "650 nm": 46}, "permittivity_at_633_nm": {"ε1": 5.4, "ε2": 17}, "interband_ε2": {"0.5 eV": 51, "0.75 eV": 23, "1 eV": 10, "1.25 eV": 10, "1.5 eV": 13, "2 eV": 16, "3 eV": 9.6, "5 eV": 14}, "colour_CIELAB": {"L*": 75, "a*": -3, "b*": 2, "C*": 4}, "sunlight_absorbed_by_an_opaque_piece_percent": 48, "daylight_through_a_10_nm_film_percent": 26, "absorption_of_a_small_sphere_in_water_um2_per_um3": {"400 to 700 nm": 16, "700 to 1350 nm": 8.4}, "mean_interband_ε2_from_800_to_2500_nm": 17}, "ground_state": {"method": "r²SCAN", "program": "dft", "energy_above_hull_meV_per_atom": 74, "magnetic_order": "none"}, "notes_on_the_results": {"notes": ["The mean ε₁ first rises through zero at 1.30 eV, but with an ε₂ of 12 that is too damped to count as a plasmon. The lowest zero that is sharp, or has little loss, is the plasmon at 18.14 eV.", "Up to 8 eV, the mean ε₂ of the transitions between bands has local peaks of 57 at 0.4 eV, 18 at 2.3 eV, 16 at 3.9 eV and 7.1 at 7.6 eV. It is already over 1 at 0.3 eV, the lowest energy that is looked at, so no onset is given. A clear window, in which it stays under 1 just above the plasmon, is looked for only where the plasmon lies under 5 eV.", "Between 0.5 and 5 eV, a small sphere of it in water absorbs with its most prominent peak at 3.08 eV, where its cross-section for each volume is 30 μm² per μm³ and ε is 1.1 + 8.5i. By 5 eV that cross-section has risen further, to 37. The sphere's plasmon needs ε₁ near −3.5 and a small ε₂.", "The remaining notes are on the crystal's structure and ground state.", "Another structure of this formula, one from Alexandria in space group P2_1/m, lies 51 meV per atom below the crystal."]}, "run_times": {"this_property": ["r²SCAN single point with independent-particle optics (4 atoms, 1,024 k-points, 57 bands, k·p interpolation between the k-points): 25 s on 4 vCPUs (Intel Xeon)."]}}